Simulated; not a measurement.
{"formula": "NaGd(NH2)4", "space_group": "C2/c", "property": "relaxed structure and formation energy", "method": {"name": "r²SCAN", "program": "dft", "known_error": "On compounds other than oxides and halides in our tests, it missed measured formation enthalpies by 0.06 eV per atom and volumes by 1.6% on average. Its competing phases and elements may have used any of our builds. Put on one zero, their energies agreed within 0.13 meV per atom in nine of ten, but about one magnetic run in fifty ended in another state."}, "notes": ["A learned potential took the relaxation's first steps, and DFT finished it. No distortion of lower symmetry was looked for, except any that an order of spins or orbitals brings, so the crystal may be unstable against one.", "The hull is built from a list of measured and predicted phases of these elements, in the same method. Most of those were relaxed by a learned potential and then loosely by DFT, which in a few left the potential's cell as it was.", "The formation energy leaves out zero-point energy, which matters with so much hydrogen, and in our tests those of compounds rich in N–H bonds lay 0.06 to 0.19 eV per atom below their measured enthalpies.", "A label such as N1 counts that element's sites, in the structure's order.", "The gap in r²SCAN is typically 20 to 30% too narrow, by our tests.", "r²SCAN can choose the wrong magnetic order, or give one to a crystal that really has none."], "caution": "Some of these results are doubtful; see the notes after them.", "structure": {"cell": {"a": 7.074, "b": 15.549, "c": 6.017, "beta": 123.45}, "sites": [["Na", "4e", 0, 0.0446, 0.25], ["Gd", "4e", 0, 0.816, 0.25], ["N", "8f", 0.2331, 0.0755, 0.7394], ["N", "8f", 0.2477, 0.3052, 0.7679], ["H", "8f", 0.1286, 0.3507, 0.6547], ["H", "8f", 0.1598, 0.4537, 0.0813], ["H", "8f", 0.1615, 0.4069, 0.3183], ["H", "8f", 0.1898, 0.2137, 0.3415]], "relaxed_in": "r²SCAN", "before_relaxation": {"source": "a guess, made by putting other elements into another crystal's structure, and relaxing or resizing it with learned potentials", "space_group": "C2/c", "cell": {"a": 7.143, "b": 16.017, "c": 6.109, "beta": 125.63}, "sites": [["Na", "4e", 0, 0.0392, 0.25], ["Gd", "4e", 0, 0.8179, 0.25], ["N", "8f", 0.2348, 0.077, 0.7443], ["N", "8f", 0.2399, 0.3012, 0.7635], ["H", "8f", 0.1151, 0.344, 0.641], ["H", "8f", 0.1466, 0.454, 0.0814], ["H", "8f", 0.167, 0.4009, 0.3149], ["H", "8f", 0.1899, 0.2149, 0.336]]}}, "values": {"formation_energy_eV_per_atom": -0.587, "energy_above_hull_meV_per_atom": 0, "cohesive_energy_eV_per_atom": 3.65, "band_gap_eV": 3.38, "gap_is_direct": false, "least_direct_gap_eV": 3.47, "density_g_per_cm3": 2.94, "volume_Å3_per_atom": 9.86, "magnetic_order": "antiferromagnetic", "kind_of_order_is_decided_in_this_method": true, "net_moment_μB_per_formula_unit": 0.0, "dimensions_of_bonding": 3, "is_polar": false, "nearest_neighbours_Å": {"N–H": 1.02, "Gd–N": 2.38, "Na–N": 2.5}, "neighbours": {"Na": "6 N (2 at 2.50, 2 at 2.51 and 2 at 2.98 Å) [NaN₆ octahedron, uneven bonds, angles 77 to 100°]", "Gd": "6 N (2 at 2.38, 2 at 2.43 and 2 at 2.54 Å) [GdN₆ octahedron, angles 82 to 95°]", "N1": "2 H at 1.02 Å (103° apart), 1 Gd at 2.38 Å and 2 Na at 2.50 and 2.51 Å", "N2": "2 H at 1.02 Å (105° apart), 2 Gd at 2.43 and 2.54 Å (Gd–N–Gd 98°) and 1 Na at 2.98 Å", "H1, H3 and H4": "1 N at 1.02 Å, facing 1 N at 2.76 to 2.81 Å (N–H···N 147 to 160°, beyond van der Waals contact)", "H2": "1 N at 1.02 Å, facing 1 N at 3.08 Å (N–H···N 130°, beyond van der Waals contact)"}, "shortest_distances_of_other_pairs_Å": {"Na–Na": 3.31, "Na–Gd": 3.55, "Gd–Gd": 3.75}, "lowest_mixture_of_other_formulas": [{"formula": "NH3", "space_group": "P2_13", "share_of_atoms": 0.571, "formation_energy_eV_per_atom": -0.34, "structure_is_from": "the Materials Project"}, {"formula": "NaNH2", "space_group": "Fddd", "share_of_atoms": 0.286, "formation_energy_eV_per_atom": -0.415, "structure_is_from": "the Materials Project"}, {"formula": "GdN", "space_group": "Fm-3m", "share_of_atoms": 0.143, "formation_energy_eV_per_atom": -1.779, "structure_is_from": "the Materials Project"}], "energy_above_that_mixture_meV_per_atom": -20}, "notes_on_the_results": {"notes": ["Through its 6 N, Na shares edges with 2 Na and 3 Gd, and corners with 2 Gd. Through its 6 N, Gd shares edges with 3 Na and 2 Gd, and corners with 2 Na.", "The formation energy is relative to bcc Na, ferromagnetic hcp Gd, N₂ molecules and H₂ molecules.", "Another structure of this formula, one built by analogy with a form of KYN₄H₈, in space group P-1, is level with the crystal, and has nearly the same volume.", "The band gap is indirect, from a point near k = (0.46, 0.99, −0.12) to Γ. The least direct gap lies at Γ. Here k is in the reciprocal axes of the conventional cell."]}, "run_times": {"relaxation_and_ground_state": ["The learned potential PET-OMat, first guess at the structure, which DFT may not use (28 atoms): 12 s on 4 vCPUs (AMD EPYC).", "r²SCAN single point, 10 runs (spin-polarised): from 6 s (28 atoms, 40 k-points) to 22 s (28 atoms, 144 k-points) on 16 vCPUs (AMD EPYC), summing to 94 s.", "r²SCAN single point, 4 runs (28 atoms, 24 k-points, spin-polarised, light settings): 11 to 28 s each on 4 vCPUs, summing to 70 s.", "r²SCAN relaxation (28 atoms, 40 k-points, spin-polarised, 8 steps): 19 s on 16 vCPUs (AMD EPYC).", "r²SCAN single point with band energies, 3 runs (28 atoms, 144 k-points, spin-polarised): from 24 s (bands at 20 k-points) to 34 s (bands at 80 k-points) on 16 vCPUs (AMD EPYC), summing to 82 s.", "Together these used 57 vCPU-minutes."]}}